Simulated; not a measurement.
{"series": "Mn clusters on monolayer 1T-PtSe₂", "what_changes": "the number of atoms", "about": "These values are gathered from the members' own records, and the series may have further members that aren't given here. A pair of members is compared in the methods that have both. The methods disagree on it if two put it in opposite orders, each by more than any stated margin, and it's otherwise too close to tell if one is within that margin. Signs are counted likewise. A percentage is null where the mean size is within the margin. Agreement between methods doesn't show that they're right.", "quantities": [{"quantity": "heaped less flat, for the whole cluster (positive if flat is lower), in eV", "methods_and_checks": ["Slab DFT in our DFT code, on the lowest flat and heaped clusters that a search with learned potentials and DFT found. Each semilocal method relaxed those, and any hybrid's or VASP's values are single points. A positive binding is a gain. One that breaks or much stretches a bond of the slab counts as reacted, and is used only where no other was found, or where most clusters react. A cluster is heaped if an atom sits on top of others, or stands over 1.2 Å above one and clearly further from the slab, so an upright one counts. Any other is called flat, and can be tilted, puckered or even three-dimensional. Either may be a saddle. This method missed our own marks against measurements. In r²SCAN+rVV10, dimers' binding on metals had a median error of 47% (0.09 eV; always guessing the measured median gives 34%), too strong in 6 of 14, with the right sign in 10 of 11 changes over 0.1 eV. Lone atoms' binding, nearly all on metals, had a median error of 26% (0.53 eV; always guessing the measured median gives 15%), too strong in 21 of 26, with the right sign in 48 of 62 changes over 0.1 eV. Whether the flat cluster of six is the lower gave the observed wetting in 50 of 59 pairs, and wrongly said 'wets' in 9 and 'does not wet' in 0, while guessing that metals alone are wetted gets 50. No nitride, silica or passivated face was among these. The search can miss a form's lowest cluster, and the slab, its mesh or a sheet's cell can be too small. A search of twice the effort from another seed, on 25 random pairs whose surface mostly stays intact, ended over 0.1 eV lower for 8 of 129 structures and as much higher for 1 (by at most 1.2 eV, or 11% of that one's binding against free atoms). It found 6 forms that the first hadn't, and missed 3. With a denser mesh (and a metal one layer thicker) or a wider sheet, the binding per atom of 12 clusters of four against free atoms moved by at most 0.09 eV (2%). Heaped less flat moved by at most 0.11 eV (10% of its mean size), but for one case whose new search missed the lowest heap, by 2.0 eV."], "members": [{"member": "2 atoms", "note": "Its flat form's atoms differ in height by 1.4 Å, so that form isn't a level layer. A reacted structure lies 2.1 eV lower in r²SCAN+rVV10. In PBEsol its lone adatom is another, from a wider search. Its own record lists doubts.", "r²SCAN+rVV10": 1.76, "HSE06+D3(BJ)": 1.19}, {"member": "4 atoms", "note": "Its flat form's atoms differ in height by 1.5 Å, so that form isn't a level layer. A reacted structure lies 6.1 eV lower in r²SCAN+rVV10. In PBEsol its lone adatom is another, from a wider search. Its own record lists doubts.", "r²SCAN+rVV10": -0.04, "PBEsol": -0.44, "rev-vdW-DF2": -0.28, "HSE06+D3(BJ)": -0.1}, {"member": "6 atoms", "note": "Its flat form's atoms differ in height by 1.9 Å, so that form isn't a level layer. A reacted structure lies 9.2 eV lower in r²SCAN+rVV10. In PBEsol its lone adatom is another, from a wider search. Its own record lists doubts.", "r²SCAN+rVV10": -0.58, "HSE06+D3(BJ)": -0.34}], "agreement": {"margin": 0.05, "all methods": {"on_each_member's_sign": {"agree": 2, "disagree": 0, "too_close_to_tell": 1}, "on_each_pair's_order": {"agree": 3, "disagree": 0}}, "HSE06+D3(BJ) against r²SCAN+rVV10": {"on_each_member's_sign": {"agree": 2, "disagree": 0, "too_close_to_tell": 1}, "on_each_pair's_order": {"agree": 3, "disagree": 0}, "mean_difference": -0.13, "mean_absolute_difference_as_percent_of_the_mean_size": 36.6, "mean_absolute_difference_in_changes_between_members_as_percent_of_their_mean_size": 34.6}}}, {"quantity": "binding of the last atom, against a lone adatom, in eV", "methods_and_checks": ["Slab DFT in our DFT code, on the lowest flat and heaped clusters that a search with learned potentials and DFT found. Each semilocal method relaxed those, and any hybrid's or VASP's values are single points. A positive binding is a gain. One that breaks or much stretches a bond of the slab counts as reacted, and is used only where no other was found, or where most clusters react. A cluster is heaped if an atom sits on top of others, or stands over 1.2 Å above one and clearly further from the slab, so an upright one counts. Any other is called flat, and can be tilted, puckered or even three-dimensional. Either may be a saddle. This method missed our own marks against measurements. In r²SCAN+rVV10, dimers' binding on metals had a median error of 47% (0.09 eV; always guessing the measured median gives 34%), too strong in 6 of 14, with the right sign in 10 of 11 changes over 0.1 eV. Lone atoms' binding, nearly all on metals, had a median error of 26% (0.53 eV; always guessing the measured median gives 15%), too strong in 21 of 26, with the right sign in 48 of 62 changes over 0.1 eV. Whether the flat cluster of six is the lower gave the observed wetting in 50 of 59 pairs, and wrongly said 'wets' in 9 and 'does not wet' in 0, while guessing that metals alone are wetted gets 50. No nitride, silica or passivated face was among these. The search can miss a form's lowest cluster, and the slab, its mesh or a sheet's cell can be too small. A search of twice the effort from another seed, on 25 random pairs whose surface mostly stays intact, ended over 0.1 eV lower for 8 of 129 structures and as much higher for 1 (by at most 1.2 eV, or 11% of that one's binding against free atoms). It found 6 forms that the first hadn't, and missed 3. With a denser mesh (and a metal one layer thicker) or a wider sheet, the binding per atom of 12 clusters of four against free atoms moved by at most 0.09 eV (2%). Heaped less flat moved by at most 0.11 eV (10% of its mean size), but for one case whose new search missed the lowest heap, by 2.0 eV."], "members": [{"member": "2 atoms", "note": "Its flat form's atoms differ in height by 1.4 Å, so that form isn't a level layer. A reacted structure lies 2.1 eV lower in r²SCAN+rVV10. In PBEsol its lone adatom is another, from a wider search. Its own record lists doubts.", "r²SCAN+rVV10": 0.95, "HSE06+D3(BJ)": 0.75}, {"member": "3 atoms", "note": "Its flat form's atoms differ in height by 1.1 Å, so that form isn't a level layer. A reacted structure lies 5.8 eV lower in r²SCAN+rVV10. In PBEsol its lone adatom is another, from a wider search. Its own record lists doubts.", "r²SCAN+rVV10": -0.82}, {"member": "4 atoms", "note": "Its flat form's atoms differ in height by 1.5 Å, so that form isn't a level layer. A reacted structure lies 6.1 eV lower in r²SCAN+rVV10. In PBEsol its lone adatom is another, from a wider search. Its own record lists doubts.", "r²SCAN+rVV10": 1.19}, {"member": "5 atoms", "note": "Its flat form's atoms differ in height by 1.6 Å, so that form isn't a level layer. A reacted structure lies 6.9 eV lower in r²SCAN+rVV10. In PBEsol its lone adatom is another, from a wider search. Its own record lists doubts.", "r²SCAN+rVV10": 0.84, "PBEsol": 0.47, "rev-vdW-DF2": 0.74}, {"member": "6 atoms", "note": "Its flat form's atoms differ in height by 1.9 Å, so that form isn't a level layer. A reacted structure lies 9.2 eV lower in r²SCAN+rVV10. In PBEsol its lone adatom is another, from a wider search. Its own record lists doubts.", "r²SCAN+rVV10": 0.79, "PBEsol": 0.93, "rev-vdW-DF2": 1.05}], "agreement": {"margin": 0.05, "all methods": {"on_each_member's_sign": {"agree": 3, "disagree": 0}, "on_each_pair's_order": {"agree": 0, "disagree": 0, "too_close_to_tell": 1}}, "PBEsol against r²SCAN+rVV10": {"on_each_member's_sign": {"agree": 2, "disagree": 0}, "on_each_pair's_order": {"agree": 0, "disagree": 0, "too_close_to_tell": 1}, "mean_difference": -0.115, "mean_absolute_difference_as_percent_of_the_mean_size": 31.3, "mean_absolute_difference_in_changes_between_members_as_percent_of_their_mean_size": null}, "rev-vdW-DF2 against r²SCAN+rVV10": {"on_each_member's_sign": {"agree": 2, "disagree": 0}, "on_each_pair's_order": {"agree": 0, "disagree": 0, "too_close_to_tell": 1}, "mean_difference": 0.08, "mean_absolute_difference_as_percent_of_the_mean_size": 22.1, "mean_absolute_difference_in_changes_between_members_as_percent_of_their_mean_size": null}}}]}